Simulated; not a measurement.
{"formula": "Y5Ni2", "space_group": "C2/c", "property": "magnetic ground state among collinear orders", "method": {"name": "r²SCAN", "program": "dft", "known_error": "On metals of V to Ni other than oxides and halides in our tests, it told rightly whether a magnet has a net moment or is an antiferromagnet in 82 of 96, made strong magnets' net moments 14% too large on average, and gave moments to 13 of 22 that have no magnetic order. Its competing phases and elements may have used any of our builds. Put on one zero, their energies agreed within 0.13 meV per atom in nine of ten, but about one magnetic run in fifty ended in another state."}, "values": {"magnetic_order": "none", "kind_of_order_is_decided_in_this_method": true, "net_moment_μB_per_formula_unit": 0.0}, "structure": {"cell": {"a": 16.503, "b": 6.406, "c": 6.834, "beta": 96.03}, "sites": [["Y", "4e", 0, 0.0641, 0.25], ["Y", "8f", 0.096, 0.3938, 0.9186], ["Y", "8f", 0.2148, 0.0641, 0.3147], ["Ni", "8f", 0.1102, 0.2062, 0.5683]], "relaxed_in": "r²SCAN", "starting_structure": "a calculated one from the Alexandria database"}, "ground_state": {"method": "r²SCAN", "program": "dft", "energy_above_hull_meV_per_atom": 6}, "notes_on_the_results": {"notes": ["No lower state came from starting with parallel or opposed spins."]}}